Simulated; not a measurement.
{"formula": "ZrCu2P2", "space_group": "P-3m1", "property": "shifts of the vibrations at Γ with pressure", "method": {"name": "harmonic modes at Γ, from force constants by perturbation theory in r²SCAN, in cells with 2% less and more volume, with the shape and atoms relaxed", "program": "The DFT code, with our own scripts for the modes and their slopes", "known_error": "In our only test on a metal, Sb, the slope was nearly twice the measured one, while in 14 insulators without moments, half of 62 measured slopes, all under 10 cm⁻¹ per GPa, were met within 0.4."}, "notes": ["A Grüneisen parameter is −d ln ν/d ln V, and a slope is that times the frequency over the bulk modulus, both at zero pressure and 0 K.", "In our tests, two codes' Grüneisen parameters differed by up to 0.15 for lines above 170 cm⁻¹, and mostly by up to 0.4 for those from 90 to 150, and none under 90 was compared. For a line near 90 cm⁻¹ that pressure softens fast, they were −5.9 and −4.4.", "In our tests on 20 non-magnetic metals in r²SCAN, 1.5 times the k-points along each axis changed the highest line's Grüneisen parameter by 3% or less in 18, and by 10 and 14% in the other two.", "The k-points can move a metal's low modes far: in our tests a denser mesh raised one by half in one metal, and made a large imaginary one real in another."], "caution": "Some of these results are doubtful; see the notes after them.", "structure": {"cell": {"a": 3.799, "c": 6.161}, "sites": [["Zr", "1a", 0, 0, 0], ["Cu", "2d", "1/3", "2/3", 0.3614], ["P", "2d", "1/3", "2/3", 0.748]], "relaxed_in": "r²SCAN", "starting_structure": "a calculated one from the Materials Project"}, "values": {"highest_mode_slope_cm-1_per_GPa": 3.9, "highest_mode_gruneisen_parameter": 1.54, "least_gruneisen_parameter_of_modes_from_50_cm-1": 1.54, "modes": [{"frequency_cm-1": 108, "symmetry": "Eg", "allowed_in": "Raman", "gruneisen_parameter": 2.0, "slope_cm-1_per_GPa": 1.5, "kinetic_energy_and_motion": "Cu 86%"}, {"frequency_cm-1": 137, "symmetry": "Eu", "allowed_in": "infrared", "gruneisen_parameter": 2.9, "slope_cm-1_per_GPa": 2.9, "kinetic_energy_and_motion": "Zr 61%, Cu 39%"}, {"frequency_cm-1": 138, "symmetry": "A1g", "allowed_in": "Raman", "gruneisen_parameter": 2.8, "slope_cm-1_per_GPa": 2.8, "kinetic_energy_and_motion": "Cu 98%"}, {"frequency_cm-1": 179, "symmetry": "A2u", "allowed_in": "infrared", "gruneisen_parameter": 2.27, "slope_cm-1_per_GPa": 2.9, "kinetic_energy_and_motion": "Cu 52%, Zr 41%"}, {"frequency_cm-1": 279, "symmetry": "A2u", "allowed_in": "infrared", "gruneisen_parameter": 2.24, "slope_cm-1_per_GPa": 4.5, "kinetic_energy_and_motion": "P 71%, Zr 26%"}, {"frequency_cm-1": 309, "symmetry": "Eu", "allowed_in": "infrared", "gruneisen_parameter": 2.27, "slope_cm-1_per_GPa": 5.1, "kinetic_energy_and_motion": "P 78%, Cu 16%; stretches Cu–P"}, {"frequency_cm-1": 335, "symmetry": "Eg", "allowed_in": "Raman", "gruneisen_parameter": 1.89, "slope_cm-1_per_GPa": 4.6, "kinetic_energy_and_motion": "P 86%; stretches Cu–P"}, {"frequency_cm-1": 351, "symmetry": "A1g", "allowed_in": "Raman", "gruneisen_parameter": 1.54, "slope_cm-1_per_GPa": 3.9, "kinetic_energy_and_motion": "P 98%; stretches Cu–P"}], "bulk_modulus_GPa": 138, "percent_change_of_axes_for_1_percent_of_volume": {"a": 0.32, "c": 0.35}}, "ground_state": {"method": "r²SCAN", "program": "dft", "energy_above_hull_meV_per_atom": 0, "magnetic_order": "none"}, "notes_on_the_results": {"notes": ["If it's really a metal, free electrons largely hide the infrared lines.", "A separate calculation of its harmonic spectrum, by frozen waves, found no imaginary mode at its own wavevectors."]}, "run_times": {"this_property": ["r²SCAN relaxation in a fixed cell, 5 runs (5 atoms, 1,352 k-points): from 6 s (1 step) to 11 s (4 steps) on 16 vCPUs (AMD EPYC), summing to 44 s.", "r²SCAN DFPT Γ-point phonons with their ground state, 3 runs (5 atoms, 1,352 k-points): 2.2 to 2.5 min each on 16 vCPUs (AMD EPYC), summing to 7.0 min.", "Together these used 2.1 vCPU-hours."]}}